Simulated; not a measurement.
{"formula": "LaY3O6", "space_group": "C2", "property": "point defect", "of": {"defect": "Dy on La's site", "site": ["La", "2a", 0, 0, 0]}, "method": {"name": "HSE06 supercell at one k-point, with the atoms held where r²SCAN left them after a search in PBEsol, and corrected for its size, with the 4f electrons of Dy held in the core, as many as Dy³⁺ has", "program": "VASP 6.6.1, with our DFT code for the band gap and the permittivities, and pydefect 0.10.1 for the correction", "known_error": "This sort of defect wasn't checked systematically, but donors' levels deeper than 0.1 eV were 0.3 eV from measured ones on average, and anion vacancies' 0.5 eV; any level at which the 4f shell of Dy gains or loses an electron is missing, and so is any charge that needs one."}, "notes": ["An electron that might trap itself beside it wasn't sought.", "The remaining notes are on the crystal's structure and ground state.", "The gap in r²SCAN is typically 20 to 30% too narrow, by our tests."], "caution": "Some of these results are doubtful; see the notes after them.", "values": {"stable_charges": null, "transition_levels": null}, "structure": {"cell": {"a": 15.293, "b": 10.789, "c": 10.785, "beta": 134.85}, "sites": [["La", "2a", 0, 0, 0], ["La", "2a", 0, 0.4939, 0], ["La", "4c", 0.03, 0.7764, 0.2831], ["Y", "2b", 0, 0.0609, 0.5], ["Y", "2b", 0, 0.5543, 0.5], ["Y", "4c", 0.0344, 0.2758, 0.7812], ["Y", "4c", 0.2415, 0.2789, 0.7386], ["Y", "4c", 0.2485, 0.5261, 0.9667], ["Y", "4c", 0.2487, 0.0262, 0.5339], ["Y", "4c", 0.2497, 0.2742, 0.249], ["O", "4c", 0.1056, 0.4049, 0.7045], ["O", "4c", 0.114, 0.1517, 0.0087], ["O", "4c", 0.1152, 0.1755, 0.4747], ["O", "4c", 0.1156, 0.9096, 0.5266], ["O", "4c", 0.1232, 0.3699, 0.2684], ["O", "4c", 0.1227, 0.6482, 0.2189], ["O", "4c", 0.123, 0.6698, 0.7568], ["O", "4c", 0.1317, 0.8761, 0.993], ["O", "4c", 0.1519, 0.1361, 0.7811], ["O", "4c", 0.1534, 0.6302, 0.5256], ["O", "4c", 0.1565, 0.4112, 0.0219], ["O", "4c", 0.1591, 0.9171, 0.2917]], "relaxed_in": "r²SCAN", "starting_structure": "a guess, made by putting other elements into another crystal's structure, and relaxing or resizing it with learned potentials"}, "ground_state": {"method": "r²SCAN", "program": "our DFT code", "energy_above_hull_meV_per_atom": 22, "magnetic_order": "none"}, "notes_on_the_results": {"notes": ["Charges from +2 to −2 were calculated, in a supercell of 80 atoms whose images lie 10.8 Å apart. There, at one mean-value k-point, away from Γ, VASP relaxed 19 defect structures with PBEsol, and then, with r²SCAN, the best at each charge that the defect held. A relaxation stops, often at its first step in the second functional, once it is predicted to gain under 4 meV more in the first or 8 meV in the second, and that gain is counted. One that runs out of steps may have up to 50 meV left. The size correction (after Kumagai and Oba) uses a static permittivity of 14.0 to 14.2 by axis. Of three sites it is on the one that is lowest at a charge of 0, by 0.02 and 0.03 eV in PBEsol. Its other charges were started only there, and on another site its levels may differ.", "VASP then ran HSE06 on four of the defect's structures and on the perfect cell, with the atoms held. Those are the states that were stable in r²SCAN or might become so, and the hybrid hasn't tested any other charge. The valence-band top is the perfect cell's highest level, moved by r²SCAN's step from its k-point to the true top, and the gap of 5.2 eV is HSE06's by our DFT code.", "Its levels in HSE06 aren't settled, since the study in r²SCAN, with self-interaction taken out, traps a hole on it, and the hybrid binds it less than that study does, and by under 0.6 eV if at all, on a structure from that study.", "Counting from the valence-band top, the study from r²SCAN's energies, in the same gap, has (+1/0) at 0.56 eV; (0/−1) at 4.93 eV. That study's energy at a charge of +1 isn't plain r²SCAN's, whose self-interaction tends to spread a carrier. The trapped hole's energy is taken from its orbital, as calculated in the same structure without that carrier. Not all of that study's levels are settled.", "These further numbers aren't settled. By HSE06's own states, at +2, +1, 0 and −1, the metastable (+1/0) lies 0.26 eV above the valence-band top, (+2/0) lies 0.32 eV above the valence-band top and (0/−1) lies 0.20 eV below the conduction-band bottom."]}, "run_times": {"this_property": ["Our DFT code, r²SCAN single point (40 atoms, 24 k-points): 25 s on 16 vCPUs (Intel Xeon).", "Our DFT code, HSE06 single point with band energies (40 atoms, 2×2×2 k-mesh, bands at 1 k-point): 6.3 min on 16 vCPUs (Intel Xeon).", "Our DFT code, r²SCAN single point with band energies (40 atoms, 3×3×3 k-mesh, bands at 4 k-points): 33 s on 16 vCPUs (Intel Xeon).", "Our DFT code, r²SCAN DFPT Γ-point phonons, permittivity and Born charges with their ground state (40 atoms, 24 k-points, further k-points of its own for the field's response): 4.6 min on 16 vCPUs (AMD EPYC).", "pydefect, finite-size charge corrections, 24 runs: 2 to 5 s each on 4 vCPUs, summing to 75 s.", "Its runs, timed or not, include those on the perfect crystal, and the semilocal search for the defect's structures."]}}